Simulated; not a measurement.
{"formula": "Rb2Cd2Po2S", "space_group": "C2/m", "property": "refractive index and optical absorption", "method": {"name": "r²SCAN with spin–orbit coupling, by independent particles, with the shift that would give HSE06's gap without the coupling, and without excitons, local fields or phonons", "program": "dft", "known_error": "In our tests it missed 15 measured gaps of compounds of Tl, Pb or Bi by 0.4 eV on average, mostly too low, and eight refractive indices were 4% too high."}, "notes": ["Each transition is smeared by 0.1 eV, which limits how well an onset is placed.", "The remaining notes are on the crystal's structure and ground state.", "Nearly all the compounds of Po from which the hull is built are copies of like elements' compounds, so a missing competing phase is likelier than usual.", "Without spin–orbit coupling, the gap in r²SCAN+rVV10 of a compound of Pb, Bi or Po can be far wider than the real one, as it is in PbTe and Bi₂Te₃.", "With spin–orbit coupling a gap in r²SCAN+rVV10 is usually too narrow, so it needn't be nearer the real one than the gap without."], "structure": {"cell": {"a": 14.61, "b": 4.665, "c": 8.612, "beta": 121.38}, "sites": [["Rb", "4i", 0.4483, 0, 0.7005], ["Cd", "4i", 0.189, 0, 0.0748], ["Po", "4i", 0.1825, 0, 0.7184], ["S", "2a", 0, 0, 0]], "relaxed_in": "r²SCAN+rVV10", "starting_structure": "a guess, made by putting other elements into another crystal's structure, with its cell estimated from like compounds, by learned potentials and a fit to DFT's volumes"}, "values": {"refractive_index_at_long_wavelengths": 2.59, "electronic_permittivity": 6.73, "refractive_index_at_589_nm": 2.91, "refractive_index_at_589_nm_by_polarisation": {"at 48° from a": 2.77, "at 16° from c": 2.8, "along b": 3.18}, "birefringence_at_long_wavelengths": 0.252, "birefringence_at_589_nm": 0.416, "abbe_number": null, "onset_of_direct_absorption_at_1_per_μm_eV": 1.29, "onset_above_band_gap_eV": 0.14, "onset_of_direct_absorption_at_10_per_μm_eV": 2.0, "direct_absorption_at_589_nm_per_μm": 11, "efficiency_of_an_ideal_solar_cell_0.5_μm_thick_by_direct_absorption_percent": 29.9}, "ground_state": {"method": "r²SCAN+rVV10", "program": "dft", "energy_above_hull_meV_per_atom": 0, "magnetic_order": "none"}, "notes_on_the_results": {"notes": ["Every transition is moved up by 0.25 eV, which without the coupling would make the least direct gap 1.68 eV, as in HSE06. The coupling narrows r²SCAN's least direct gap by 0.52 eV, to 0.91 eV, which the shift makes 1.15 eV. It narrows r²SCAN's band gap by 0.52 eV, and the same change turns the 1.68 eV in HSE06 into 1.15 eV.", "Some polarisation reaches 1 per μm at 1.15 eV, and at 1.35 eV all of them do, a spread of 0.19 eV. The first polarisation lies along b and the last at 7° from c, 90° apart. In between, the strongest absorption falls back to 0.90 per μm, at 1.23 eV.", "Up to 8 eV, the mean ε₂, smoothed by 0.1 eV, has peaks of 6.6 at 2.9 eV, 7.5 at 4.6 eV and 6.9 at 5.4 eV.", "Light of 589 nm lies above the direct gap, so the index there is the real part of a complex one, which we haven't tested and which can change fast with the wavelength. The mean index doesn't rise from 656 nm to 486, where it is 2.97 and 2.93, so it has no Abbe number.", "Sunlight (AM1.5G) offers 42.2 mA/cm² above the band gap of 1.15 eV, of which a film 500 nm thick on a mirror, with no reflection at its front, absorbs 37.8. With only the radiative loss of a perfect absorber with that gap, a film's efficiency would be 29.9%.", "Without the coupling, by the same functional and shift, absorption would reach 1 per μm at 1.78 eV, which is 0.10 eV above its band gap of 1.68 eV; the spread between polarisations would be 0.24 eV; at 589 nm the absorption would be 4.6 per μm and the index 2.97; a film's efficiency would be 26.3%."]}, "run_times": {"this_property": ["r²SCAN single point, 2 runs (7 atoms): 9 s (45 k-points) and 25 s (189 k-points) on 4 vCPUs (Intel Xeon).", "r²SCAN single point with band energies, 3 runs (7 atoms, 45 k-points): from 12 s (bands at 11 k-points) to 28 s (bands at 100 k-points) on 4 vCPUs (Intel Xeon), summing to 52 s.", "HSE06 single point with band energies (7 atoms, 72 k-points, bands at 4 k-points): 27 s on 16 vCPUs (Intel Xeon).", "r²SCAN+SOC single point with band energies (7 atoms, 45 k-points, with a search for the band edges over many further k-points): 60 s on 16 vCPUs (AMD EPYC).", "r²SCAN+SOC single point with independent-particle optics (7 atoms, 189 k-points, 1,512-point k-mesh for the optics, 86 empty bands): 19 min on 16 vCPUs (AMD EPYC).", "r²SCAN single point with independent-particle optics (7 atoms, 189 k-points, 1,512-point k-mesh for the optics, 43 empty bands): 57 s on 16 vCPUs (AMD EPYC).", "r²SCAN single point with independent-particle optics (7 atoms, 72 k-points, 43 empty bands, k·p interpolation between the k-points): 14 min on 4 vCPUs (Intel Xeon).", "Together these used 6.8 vCPU-hours."]}}